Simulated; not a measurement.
{"formula": "La2FeIn8", "space_group": "P4/mmm", "property": "altermagnetism and spin splitting", "method": {"name": "r²SCAN", "program": "dft", "known_error": "Its classing of a given order agreed with a second analysis for all 137 antiferromagnets in our tests, so it is as sure as the calculated order and structure."}, "notes": ["In the calculated order, spins are opposed in all of the Fe–Fe pairs at 4.74 Å and in none at 6.70 Å. The real crystal's pattern can be another.", "The remaining notes are on the crystal's structure and ground state.", "r²SCAN puts the magnetic metals Cr, Fe and Co too low in energy beside many of their compounds, so one that has been made can seem unstable, most of all where that element is among its competing phases.", "r²SCAN can give a metal moments that are too large, or that the real one lacks, and can choose the wrong order."], "values": {"is_altermagnet": false, "largest_spin_moment_within_a_sphere_μB": 2.72}, "structure": {"cell": {"a": 4.737, "c": 12.446}, "sites": [["La", "2g", 0, 0, 0.3065], ["Fe", "1a", 0, 0, 0], ["In", "2e", 0, 0.5, 0.5], ["In", "2h", 0.5, 0.5, 0.3072], ["In", "4i", 0, 0.5, 0.1178]], "relaxed_in": "r²SCAN", "starting_structure": "a guess, made by putting other elements into a known structure and scaling its cell"}, "ground_state": {"method": "r²SCAN", "program": "dft", "energy_above_hull_meV_per_atom": 30, "magnetic_order": "antiferromagnetic"}, "notes_on_the_results": {"notes": ["It isn't an altermagnet, since a translation takes one spin's atoms to the other's, which makes the two spins' bands the same at every k-point. None of the orders that were searched is one."]}}